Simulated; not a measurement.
{"formula": "Li3CuFe2O6", "space_group": "C2/m", "property": "band gap", "method": {"name": "HSE06, without phonons or spin–orbit coupling", "program": "dft", "known_error": "In our tests on 44 magnetic insulators of 3d metals, HSE06 missed the measured gap, mostly an edge of absorption, by 0.7 eV on average, and was usually too wide."}, "notes": ["Whether the gap is direct is judged in the zone of the magnetic cell, which is twice as large as the crystal's primitive cell and folds its bands.", "The remaining notes are on the crystal's structure and ground state.", "r²SCAN binds monovalent Cu in oxides too weakly against divalent Cu and the metal, by about 0.1 eV for each Cu atom in our test against measurement. So it makes Cu₂O unstable against CuO and Cu, though the real one is stable.", "r²SCAN+U can choose the wrong magnetic order, or give one to a crystal that really has none."], "structure": {"cell": {"a": 12.826, "b": 2.935, "c": 5.878, "beta": 103.72}, "sites": [["Li", "2a", 0, 0, 0], ["Li", "4i", 0.338, 0, 0.6672], ["Cu", "2c", 0, 0, 0.5], ["Fe", "4i", 0.3337, 0, 0.1707], ["O", "4i", 0.1611, 0, 0.5898], ["O", "4i", 0.1698, 0, 0.0719], ["O", "4i", 0.4964, 0, 0.2651]], "relaxed_in": "r²SCAN+U (U = 2.5 eV on Fe)", "starting_structure": "a calculated one from the Materials Project"}, "values": {"band_gap_eV": 2.08, "gap_type": "indirect", "least_direct_gap_eV": 2.29, "sizes_of_the_largest_moments_within_atomic_spheres_μB": {"Fe": 4.03, "Cu": 1.06, "O": 0.41}}, "ground_state": {"method": "r²SCAN+U", "program": "dft", "energy_above_hull_meV_per_atom": 28, "band_gap_eV": 0.85, "magnetic_order": "antiferromagnetic"}, "run_times": {"this_property": ["HSE06 single point with band energies (24 atoms, 48 k-points, bands at 8 k-points, spin-polarised): 73 s on 16 vCPUs (AMD EPYC)."]}}